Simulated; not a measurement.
{"formula": "Rb2NaAgF6", "space_group": "Fm-3m", "property": "effective masses", "method": {"name": "r²SCAN without spin–orbit coupling or phonons, as the bare bands' conductivity masses, averaged over each edge's carriers at 300 K", "program": "The DFT code and BoltzTraP2 26.3.1"}, "notes": ["The distance to the next band is the least at one k-point, among the states within 0.1 eV of the edge.", "The masses are averaged over magnetic domains.", "The moments are held in their order, which a real crystal may have lost at 300 K. Another order, even of nearly the same energy, can halve or double a heavy mass.", "The remaining notes are on the crystal's structure and ground state.", "r²SCAN can choose the wrong magnetic order, or give one to a crystal that really has none."], "caution": "Some of these results are doubtful; see the notes after them.", "values": {"electron_mass_mₑ": 3.3, "electron_density_of_states_mass_mₑ": 3.9, "effective_density_of_conduction_states_at_300_K_per_cm3": 1.9e+20, "distance_to_the_next_conduction_band_of_its_spin_eV": 0.11, "hole_mass_mₑ": 11, "hole_density_of_states_mass_mₑ": 11, "effective_density_of_valence_states_at_300_K_per_cm3": 8.9e+20, "distance_to_the_next_valence_band_of_its_spin_eV": 0.0}, "structure": {"cell": {"a": 8.616}, "sites": [["Rb", "8c", 0.25, 0.25, 0.25], ["Na", "4a", 0, 0, 0], ["Ag", "4b", 0.5, 0.5, 0.5], ["F", "24e", 0.2594, 0, 0]], "relaxed_in": "r²SCAN", "starting_structure": "a calculated one from the Alexandria database"}, "ground_state": {"method": "r²SCAN", "program": "dft", "energy_above_hull_meV_per_atom": 0, "magnetic_order": "antiferromagnetic"}, "notes_on_the_results": {"notes": ["The gap of these bands, 1.29 eV, is well under HSE06's, 2.84, so their edges may be other states than the real ones, or have other shapes.", "The magnetic cell is twice as large as the crystal's primitive cell. That folds the bands, so the next band can be the same one, brought from another wavevector.", "The remaining notes are on the crystal's structure and ground state.", "Without a U, the gap in r²SCAN of a compound with moments on an open d shell can be several times too narrow."], "on_the_method": {"known_error": "We have no test on magnets or on bands as narrow as its electrons' and holes', whose masses depend strongly on the functional, and whose real carriers often hop as small polarons."}}, "run_times": {"this_property": ["r²SCAN single point with band energies, 5 runs (20 atoms, 108 k-points, spin-polarised): from 9 s (bands at 30 k-points) to 41 s (bands at 320 k-points) on 16 vCPUs, summing to 1.9 min.", "BoltzTraP2, band interpolation and Boltzmann transport (20 atoms, 8 bands, 209 irreducible k-points): 4 s on 4 vCPUs (Intel Xeon).", "Together these used 31 vCPU-minutes."]}}